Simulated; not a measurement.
{"formula": "CdCr2S4", "space_group": "Fd-3m", "property": "the electronic and static permittivities, Born charges and optical vibrations at Γ", "method": {"name": "the dielectric response, starting from the crystal as relaxed in revPBE+D3", "program": "our DFT code", "run_in": "revPBE+D3", "as_run": ["Our DFT code calculated the response to a field and the vibrations at Γ by perturbation theory in revPBE+D3, for the relaxed crystal, in its magnetic order. The k-mesh may be coarse for the vibrations. It wasn't refined further, since a small error in their forces would change the static permittivity by under 4%."], "by_quantity": ["birefringence: revPBE+D3, of the electrons alone, at long wavelengths; in size", "refractive index: revPBE+D3, of the electrons alone, at long wavelengths"], "in_general": "Perturbation theory gives the electronic permittivity and, except in most magnets, the Born charges. Where it can't take the ground state's functional, another stands in. Harmonic vibrations give the ions' part. Against measurements, r²SCAN's electronic permittivity was typically 5% off (HSE06's 2%), at worst 31% high or 66% low, and the top frequency 3%. Across 120 crystals, r²SCAN's static permittivity was typically 4% off below 20, and 21% above. Our DFT code gives the electrons' response and force constants. A repeat uses VASP. Our own scripts take slopes where runs give only forces or Berry phases, impose symmetry and sum rules, find the modes, and apply Gonze and Lee's formulas.", "caveats": ["In our tests r²SCAN's ε∞ was 7% above measurement in GaAs, but 29% in Cu₂O, whose band edge has d states."]}, "caution": "Some of these results are doubtful; see the notes after them.", "values": {"electronic_permittivity": 10.02, "static_permittivity": 12.9, "refractive_index": 3.165, "birefringence": 0, "lowest_optical_vibration_at_Γ_in_cm⁻¹": 99, "highest_vibration_at_Γ_without_the_longitudinal_shift_in_cm⁻¹": 396, "highest_vibration_at_Γ_with_the_longitudinal_shift_in_cm⁻¹": 396}, "structure": {"origin_choice": 2, "cell": {"a": 10.144}, "sites": [["Cd", "8a", 0.125, 0.125, 0.125], ["Cr", "16d", 0.5, 0.5, 0.5], ["S", "32e", 0.2651, 0.2651, 0.2651]], "relaxed_in": "revPBE+D3", "starting_structure": "a measured one from the Crystallography Open Database"}, "notes_on_the_results": {"notes": ["Our DFT code calculated the response to a field and the vibrations at Γ by perturbation theory in revPBE+D3, for the relaxed crystal, in its magnetic order. The k-mesh may be coarse for the vibrations. It wasn't refined further, since a small error in their forces would change the static permittivity by under 4%.", "Electronic permittivity ε∞, with the ions held: 10.02. Well below the gap and above the vibrations, the mean gives a refractive index of 3.165. In revPBE+D3, whose gaps are usually too narrow, the least direct gap is only 0.83 eV, so the index and the figures that follow from it may be too large. In our tests r²SCAN's ε∞ was 7% above measurement in GaAs, but 29% in Cu₂O, whose band edge has d states.", "Born charges in e, as means over directions: Cd +2.22, Cr +2.23 (principal values +1.44, +1.44 and +3.83), S −1.67.", "Static permittivity, with the ions free and the cell held: 12.9. Of the 2.83 that the ions add to the mean, 1.82 comes from the vibration at 323 cm⁻¹ (kinetic energy 54% Cr and 46% S), 0.64 from that at 99 cm⁻¹ (51% Cd, 27% S and 23% Cr) and 0.25 from that at 375 cm⁻¹ (70% S and 28% Cr). The polar vibrations' mean frequency, weighted by what each adds and taken over inverse squares, is 182 cm⁻¹.", "Optical vibrations at Γ, without the longitudinal shift, in cm⁻¹: 99 (×3), 99* (×3), 120 (×3), 200 (×2), 236 (×3), 251* (×3), 254 (×2), 280 (×3), 304 (×3), 308 (×2), 309, 323* (×3), 355 (×3), 375* (×3), 391, 396. Those marked * are infrared-active. The lowest one's kinetic energy is 92% Cd, and the highest one's 100% S. With the field that a long polar wave brings, the polar vibrations reach 383 cm⁻¹ at most, so the highest frequency is still the 396 of one that isn't polar."], "on_the_method": {"caveats": ["In revPBE+D3, whose gaps are usually too narrow, the least direct gap is only 0.83 eV, so the index and the figures that follow from it may be too large.", "D3's coefficients change steeply with this crystal's size, which may have given it a false cell, energy, modulus or magnetic order."]}}, "run_times": {"this_calculation": ["Our DFT code, revPBE+D3 DFPT Γ-point phonons, permittivity and Born charges with their ground state (14 atoms, 5×5×5 k-mesh, 10×10×10 k-mesh for the field's response in a reduced basis, spin-polarised): 7.6 min on 16 vCPUs (Intel Xeon)."]}}